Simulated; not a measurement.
{"molecule": "Y(iPr-fmd)2", "what": "The cross section and rate for the ionisation of bis(N,N'-diisopropylformamidinato)yttrium by electrons, with its polarisability, in the gas", "formula": "C14H30N4Y", "ligands": {"iPr-fmd": "N,N'-diisopropylformamidinato"}, "about": "Each species is calculated as one molecule in vacuum, in its lowest form found. Molecules are chosen to fill series, and some have never been made.", "series": ["The ions of M(iPr-fmd)2, in the gas", "The ions of YX2, in the gas", "The ions of Y(iPr-fmd)ₙ, in the gas"], "method": {"structure": "The lowest form found of the neutral, a doublet, from starts that the learned potential OrbMol-v2 proposed. It was relaxed in ωB97X-D3(BJ), in PySCF.", "cross_section": "The binary-encounter-Bethe (BEB) model of Kim and Rudd (Phys. Rev. A 50, 3954), a formula with no fitted constant, on the binding and kinetic energies of Hartree–Fock orbitals from PySCF 2.15.1. Those are in def2-TZVP. The level with the largest share (98%) of the orbital that ωB97X-D3(BJ)'s ion lacks is moved to ωB97M-V's vertical ionisation energy, as is any that lies above that, and the others keep Hartree–Fock's energies, which are often too deep. The rates depend strongly on those levels, so they're rougher than the peak. It's the total over all the ions that a collision gives, but leaves out excitation followed by autoionisation. Orbitals of like energies are listed together. Atoms beyond Ne have that basis uncontracted, and SBKJC core potentials, after Huo and Kim (Chem. Phys. Lett. 319, 576). Ionisation from those cores is left out.", "on_G₀W₀'s_levels": "The same sum, on ωB97X-D3(BJ)'s orbitals in that basis, with their binding energies from PySCF's G₀W₀ (density-fitted, by analytic continuation), and with no level moved. Each estimates a band of the photoelectron spectrum, without spin–orbit coupling, though beyond about 20 eV a real band often breaks up into satellites. Levels that DFT puts deeper than 40 eV only keep DFT's energies, and are marked so. A level's make-up is Löwdin's, in the free atoms' orbitals. Each spin has levels of its own, which only roughly stand for the ion's multiplets.", "dipole_and_polarisability": "ωB97M-V without its VV10 term, in PySCF, with all electrons in x2c-TZVPPall and diffuse functions. The polarisability is the electronic part alone, from the dipole in small static fields."}, "checks_against_measurements": ["On 1 measured peak cross section of a transition metal's compound, BEB on Hartree–Fock's levels is off by 0.30 Å² (2.0%), but that is too few to judge. BEB on G₀W₀'s levels is off by 9.7%.", "The rates, and the cross sections away from the peak, aren't checked.", "On 23 measured first photoelectron bands of transition metals' compounds (mostly closed shells), G₀W₀ is off by a mean of 0.25 eV (2.6%) and at most 0.7 eV, which passes the limit of 5% that was set beforehand. Their deeper levels aren't checked.", "On 16 measured polarisabilities (of hydrides, halides, three metallocenes and OsO4), ωB97M-V is off by a mean of 0.31 Å³ (3.6%), which passes the limit of 6% that was set beforehand, as do its trends. It had no case like this one, so this counts as unchecked."], "vertical_ionisation_energy_eV": {"ωB97M-V": 4.32, "PBE0-D3(BJ)": 4.42, "r²SCAN-D4": 4.49, "B2GP-PLYP-D3(BJ)": 4.36}, "Hartree–Fock_orbitals_[binding_eV,kinetic_eV,electrons]": [[4.6, 11.4, 1, "moved to the ionisation energy"], [8.7, 46.1, 2], [8.9, 44.9, 2], [11.1, 44.3, 2], [11.9, 40.2, 4], [12.2, 36.2, 2], [12.5, 35.9, 4], [13.2, 33.5, 4], [13.3, 37.7, 4], [13.4, 32.9, 4], [13.8, 30.9, 4], [14.4, 34.3, 2], [14.5, 29.5, 10], [14.7, 28.8, 4], [15.6, 29.2, 4], [16.2, 28.8, 8], [16.5, 27.6, 4], [18.2, 32.1, 8], [21.0, 33.8, 4], [21.0, 38.5, 4], [22.7, 41.1, 4], [25.3, 34.9, 8], [27.3, 42.1, 4], [28.7, 38.0, 4], [31.8, 47.1, 4], [33.2, 46.4, 2], [33.9, 44.9, 2], [34.9, 37.4, 3], [34.9, 42.1, 1], [36.0, 38.5, 2], [59.9, 24.4, 2], [305.9, 435.9, 28], [422.5, 601.8, 8]], "BEB_cross_section_Å²": {"8 eV": 2.94, "10 eV": 4.19, "12 eV": 5.45, "15 eV": 9.0, "20 eV": 18.4, "30 eV": 32.7, "50 eV": 44.9, "70 eV": 47.6, "100 eV": 46.4, "200 eV": 36.9, "500 eV": 21.6, "1000 eV": 13.1}, "its_peak": {"eV": 74, "Å²": 47.7}, "BEB_rate_coefficient_for_Maxwellian_electrons_m³_per_s": {"kT = 2 eV": {"value": 7.4e-15, "with_the_methods'_highest_and_lowest_ionisation_energies": [6.5e-15, 7.4e-15]}, "kT = 3 eV": {"value": 2.4e-14, "with_the_methods'_highest_and_lowest_ionisation_energies": [2.2e-14, 2.4e-14]}, "kT = 5 eV": {"value": 8.8e-14, "with_the_methods'_highest_and_lowest_ionisation_energies": [8.4e-14, 8.8e-14]}, "kT = 10 eV": {"value": 3.6e-13, "with_the_methods'_highest_and_lowest_ionisation_energies": [3.5e-13, 3.6e-13]}}, "on_G₀W₀'s_levels": {"G₀W₀_levels_[binding_eV,kinetic_eV,electrons,make-up]": [[4.4, 14.9, 1, "41% Y 5s, 41% Y 4d"], [7.8, 48.3, 2, "84% N 2p"], [8.0, 47.0, 2, "80% N 2p"], [9.6, 45.8, 2, "62% N 2p"], [10.5, 41.7, 4, "53% N 2p"], [11.0, 38.0, 2, "32% C 2p, 29% H 1s"], [11.6, 36.1, 4, "71% C 2p"], [12.1, 33.7, 2, "59% C 2p, 33% H 1s"], [12.2, 38.8, 4, "56% C 2p, 21% H 1s"], [12.4, 33.5, 6, "60% C 2p, 31% H 1s"], [12.8, 31.9, 4, "52% C 2p, 28% H 1s"], [13.2, 34.3, 4, "43% C 2p, 30% H 1s"], [13.5, 30.9, 6, "55% C 2p, 36% H 1s"], [13.7, 28.1, 6, "57% C 2p, 37% H 1s"], [14.4, 29.9, 5, "65% C 2p, 21% H 1s"], [14.6, 29.8, 3, "59% C 2p, 20% N 2p"], [15.1, 28.6, 8, "64% C 2p, 24% H 1s"], [16.4, 32.1, 8, "56% C 2p"], [18.4, 34.1, 4, "41% C 2p, 24% H 1s"], [18.7, 39.6, 4, "30% C 2p, 28% H 1s"], [20.0, 41.8, 4, "31% C 2s, 23% N 2p"], [22.3, 35.8, 7, "48% C 2s, 33% H 1s"], [22.9, 35.9, 1, "48% C 2s, 33% H 1s"], [23.6, 43.5, 4, "38% C 2s, 22% C 2p"], [24.8, 39.0, 4, "57% C 2s"], [26.8, 47.4, 4, "34% N 2s, 28% C 2s"], [28.5, 49.6, 4, "35% N 2s, 30% C 2s"], [31.2, 36.2, 5, "91% Y 4p"], [31.6, 35.7, 1, "79% Y 4p"], [52.9, 24.5, 2, "97% Y 4s", "DFT's"], [279.9, 435.5, 28, "99% C 1s", "DFT's"], [391.4, 601.3, 8, "100% N 1s", "DFT's"]], "BEB_cross_section_Å²": {"8 eV": 2.39, "10 eV": 3.97, "12 eV": 5.9, "15 eV": 11.5, "20 eV": 23.2, "30 eV": 39.6, "50 eV": 52.8, "70 eV": 55.3, "100 eV": 53.3, "200 eV": 41.8, "500 eV": 24.4, "1000 eV": 14.7}, "its_peak": {"eV": 71, "Å²": 55.3}, "BEB_rate_coefficient_for_Maxwellian_electrons_m³_per_s": {"kT = 2 eV": 6.7e-15, "kT = 3 eV": 2.5e-14, "kT = 5 eV": 1e-13, "kT = 10 eV": 4.3e-13}, "agreement": "Its first level, at 4.44 eV, is 3% above ωB97M-V's vertical ionisation energy. Its peak is 16% above that on Hartree–Fock's levels, and its rate at kT = 3 eV is 4% above theirs."}, "in_ωB97M-V": {"dipole_moment_D": 2.31, "mean_polarisability_Å³": 43.7}, "atoms_in_ωB97X-D3(BJ)_Å": "Y 0.000 0.000 0.000; C -3.343 1.543 2.273; C -2.056 2.302 1.936; C -2.271 3.291 0.791; N -0.997 1.369 1.583; C -0.081 1.044 2.480; N 0.835 0.144 2.182; C 1.860 -0.193 3.159; C 1.704 -1.648 3.608; C 3.249 0.061 2.572; H -4.159 2.236 2.533; H -3.182 0.861 3.122; H -3.663 0.938 1.409; H -1.747 2.873 2.835; H -3.066 4.013 1.032; H -1.345 3.845 0.574; H -2.566 2.753 -0.125; H -0.083 1.530 3.478; H 1.734 0.457 4.048; H 1.834 -2.326 2.750; H 0.703 -1.823 4.031; H 2.456 -1.912 4.369; H 4.040 -0.187 3.298; H 3.362 1.115 2.275; H 3.401 -0.559 1.673; C -0.048 -4.268 0.754; C 0.522 -3.571 -0.485; C 2.046 -3.485 -0.429; N -0.034 -2.233 -0.617; C -1.085 -2.033 -1.395; N -1.643 -0.839 -1.442; C -2.766 -0.604 -2.338; C -2.374 0.394 -3.429; C -3.975 -0.111 -1.541; H -1.144 -4.356 0.683; H 0.373 -5.279 0.875; H 0.185 -3.683 1.658; H 0.240 -4.168 -1.376; H 2.444 -3.003 -1.335; H 2.360 -2.884 0.441; H 2.500 -4.484 -0.334; H -1.494 -2.866 -2.005; H -3.041 -1.561 -2.825; H -1.521 0.018 -4.015; H -3.215 0.584 -4.115; H -2.074 1.354 -2.977; H -3.741 0.848 -1.051; H -4.846 0.047 -2.198; H -4.252 -0.835 -0.759", "run_times": ["ωB97X-D3(BJ) relaxations of a neutral species, with its vibrations, and its single points in four functionals and with spin–orbit coupling, and its ions at that structure, its Hartree–Fock orbitals and its dipole in small fields, in PySCF (49 atoms): 8,062 s on 32 vCPUs (AMD EPYC).", "ωB97X-D3(BJ) single points of a neutral and its cation, with the neutral's Hartree–Fock orbitals and G0W0 levels, in PySCF (49 atoms): 3,347 s on 60 vCPUs (Intel Xeon)."]}